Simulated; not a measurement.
{"formula": "MgAl2Se2S2", "space_group": "R-3m", "property": "electronic permittivity and Born charges", "method": {"name": "HSE06 perturbation theory, with the ions held, on the structure from r²SCAN+rVV10", "program": "dft", "known_error": "In our tests of HSE06 on 19 crystals without moments, the electronic permittivity was typically 2% from the measured one, and at worst 35% too low."}, "notes": ["Those differ slightly, which adds to the error of any difference between the runs, and can by itself fail a check.", "The indices and the reflectance, at normal incidence, hold well below the gap and above the vibrations, and the polarisability is by Clausius and Mossotti's relation. A single permittivity is a mean over directions, and the single index and the reflectance follow from the mean electronic permittivity. The principal indices are listed lowest first, and the birefringence is their spread.", "Tensors have x along a and y in the plane of a and b, and a Born tensor is that of the atom at its site's listed position, with a row for each direction of the field.", "The structure's stability wasn't tested in HSE06.", "The remaining notes are on the crystal's structure and ground state.", "The gap in r²SCAN+rVV10 is typically 20 to 30% too narrow, by our tests."], "caution": "Some of these results are doubtful; see the notes after them.", "values": {"electronic_permittivity": 4.84, "refractive_index": 2.2, "principal_refractive_indices": [2.131, 2.234, 2.234], "birefringence": 0.103, "reflectance_below_the_gap": 0.141, "electronic_polarisability_Å3_per_formula_unit": 21.0, "electronic_permittivity_tensor": [[4.99, 0, 0], [0, 4.99, 0], [0, 0, 4.54]], "born_charges_e": [{"site": "Mg", "mean": 2.22, "tensor": [[2.33, 0, 0], [0, 2.33, 0], [0, 0, 2.01]]}, {"site": "Al", "mean": 2.43, "tensor": [[2.59, 0, 0], [0, 2.59, 0], [0, 0, 2.11]]}, {"site": "Se", "mean": -1.67, "tensor": [[-2.1, 0, 0], [0, -2.1, 0], [0, 0, -0.82]]}, {"site": "S", "mean": -1.87, "tensor": [[-1.65, 0, 0], [0, -1.65, 0], [0, 0, -2.3]]}]}, "structure": {"cell": {"a": 3.799, "c": 37.658}, "sites": [["Mg", "3a", 0, 0, 0], ["Al", "6c", 0, 0, 0.2403], ["Se", "6c", 0, 0, 0.1218], ["S", "6c", 0, 0, 0.2977]], "relaxed_in": "r²SCAN+rVV10", "starting_structure": "a calculated one, made by putting other elements into a structure from the Materials Project or the Crystallography Open Database and relaxing it with the learned potential PET-OMat"}, "ground_state": {"method": "r²SCAN+rVV10", "program": "dft", "energy_above_hull_meV_per_atom": 2, "magnetic_order": "none"}, "notes_on_the_results": {"notes": ["The field's k-mesh was a little too coarse. So HSE06's response is corrected by two thirds of the change that r²SCAN shows from that mesh to a converged one, since HSE06's electronic permittivity changed by about that share in our tests. Uncorrected, the mean electronic permittivity is 4.81."]}, "run_times": {"this_property": ["HSE06 single point (7 atoms, 49 k-points): 10 s on 16 vCPUs (Intel Xeon).", "HSE06 DFPT permittivity and Born charges with their ground state (7 atoms, 49 k-points): 8.3 min on 16 vCPUs (AMD EPYC).", "r²SCAN DFPT permittivity and Born charges with their ground state (7 atoms, 49 k-points): 64 s on 4 vCPUs (AMD EPYC).", "r²SCAN DFPT permittivity and Born charges with their ground state (7 atoms, 98 k-points, further k-points of its own for the field's response): 33 s on 4 vCPUs (AMD EPYC).", "Together these used 2.4 vCPU-hours."]}}